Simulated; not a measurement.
{"formula": "MgGa2SnAs4", "space_group": "I-42m", "property": "point defect", "of": {"defect": "Sn on Ga's site"}, "method": {"name": "r²SCAN+rVV10 supercell at one k-point, searched from several starting structures in PBEsol, corrected for its size, and set against HSE06's band edges", "program": "VASP 6.6.1, with our DFT code for the band edges and the permittivity, and pydefect 0.10.1 for the correction", "known_error": "This sort of defect wasn't checked systematically, but donors' levels deeper than 0.1 eV were 0.4 eV from measured ones on average, and anion vacancies' 0.6 eV; formation energies were 0.5 eV off for Schottky and Frenkel pairs, nearly all in halides, and a like calculation of neutral oxygen vacancies was 0.8 eV off."}, "notes": ["Charges from +1 to −1 were calculated, in a supercell of 48 atoms whose images lie 10.9 Å apart. There, at one mean-value k-point, away from Γ, VASP relaxed eleven defect structures with PBEsol, and then, with r²SCAN+rVV10, the best at each charge that the defect held. A relaxation stops, often at its first step in the second functional, once it is predicted to gain under 4 meV more in the first or 8 meV in the second, and that gain is counted. One that runs out of steps may have up to 50 meV left. The size correction (after Kumagai and Oba) uses a static permittivity of 13.2 to 13.4 by axis.", "Only the nearest neighbours are listed, so longer bonds may be left out.", "The remaining notes are on the crystal's structure and ground state.", "With spin–orbit coupling a gap in r²SCAN+rVV10 is usually too narrow, so it needn't be nearer the real one than the gap without."], "caution": "Some of these results are doubtful; see the notes after them.", "values": {"host_band_gap_eV": 1.17, "stable_charges": [1, 0], "transition_levels": [{"charges": "+1/0", "above_valence_band_eV": 1.16, "below_conduction_band_eV": 0.01, "kind": "shallow donor"}], "formation_energy_with_fermi_level_at_valence_band_top_eV": {"+1": -0.62, "0": 0.54}, "formation_energy_with_fermi_level_in_mid_gap_eV": -0.04, "growth_for_these_energies": {"favours_the_defect": "most", "chemical_potentials_from_elements_at_0_K_eV": {"Sn": -0.07, "Ga": -0.78}, "in_equilibrium_with": ["the phases into which the crystal would decompose, in its place", "solid GaAs from the Materials Project", "solid SnAs from the Materials Project"]}, "opposite_growth": {"chemical_potentials_from_elements_at_0_K_eV": {"Sn": -0.22, "Ga": -0.82}, "in_equilibrium_with": ["the phases into which the crystal would decompose, in its place", "solid GaAs from the Materials Project", "solid MgSnAs₂ from the Materials Project", "solid Mg₃As₂ from the Materials Project", "solid MgAs₄ from the Materials Project"], "adds_to_formation_energy_eV": 0.11}}, "structure": {"cell": {"a": 5.819, "c": 11.735}, "sites": [["Mg", "2a", 0, 0, 0], ["Ga", "4d", 0, 0.5, 0.25], ["Sn", "2b", 0, 0, 0.5], ["As", "8i", 0.2471, 0.2471, 0.1333]], "relaxed_in": "r²SCAN+rVV10", "starting_structure": "a calculated one from the Alexandria database"}, "ground_state": {"method": "r²SCAN+rVV10", "program": "our DFT code", "energy_above_hull_meV_per_atom": 24, "magnetic_order": "none"}, "notes_on_the_results": {"notes": ["Aligned by the mean electrostatic potential, HSE06's valence-band top lies 0.17 eV below r²SCAN+rVV10's, and its conduction-band bottom 0.19 eV above r²SCAN+rVV10's, whose gap is 0.81 eV with the supercell's settings. These values leave out spin–orbit coupling, which narrows the ground state's gap by 0.10 eV. Unless it is said below, a deep level stays put while those edges move, so its depth changes by that edge's shift.", "The level (+1/0) is shallow: no deeper state of its electron was found by a search that began in PBEsol, and a hydrogen-like model with a calculated band mass of 0.086 free-electron masses binds it by under 0.01 eV.", "At a charge of +1, it has 4 As at 2.62 Å, where Ga had 4 As at 2.47 Å.", "These energies put the crystal 24 meV per atom above its competing phases of other formulas, which is within the functional's error, so it is taken as level with them, which narrows the chemical potentials' range or fixes them.", "With the Fermi level at the valence-band top, the formation energy is 2.52 eV at a charge of −1. By these runs that charge is never stable, and in a larger cell the defect may not keep it.", "With the Fermi level less than 0.62 eV above the valence-band top its energy is below zero, so it would form until it had pushed the Fermi level back.", "The remaining notes are on the crystal's structure and ground state.", "At its size, the gap in r²SCAN+rVV10 is typically 20 to 40% too narrow, by our tests, and can be under half the real one."]}, "run_times": {"this_property": ["Our DFT code, r²SCAN single point, 2 runs (8 atoms): 5 s (75 k-points) and 13 s (200 k-points) on 4 vCPUs (Intel Xeon).", "Our DFT code, r²SCAN single point with band energies, 3 runs (8 atoms): from 6 s (5×5×5 k-mesh, bands at 4 k-points) to 12 s (147 k-points, bands at 70 k-points) on 4 vCPUs, summing to 28 s.", "Our DFT code, HSE06 single point with band energies (8 atoms, 75 k-points, bands at 1 k-point): 58 s on 16 vCPUs (Intel Xeon).", "Our DFT code, r²SCAN DFPT Γ-point phonons, permittivity and Born charges with their ground state (8 atoms, 147 k-points, further k-points of its own for the field's response): 62 s on 16 vCPUs (AMD EPYC).", "pydefect, finite-size charge corrections, 10 runs: 2 to 3 s each on 4 vCPUs (Intel Xeon), summing to 21 s.", "Its runs, timed or not, include those on the perfect crystal, and any on an element, but not those behind its hull of competing phases."]}}